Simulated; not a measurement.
{"fragment": "SiCl3N(CH3)2", "formula": "SiC2H6NCl3", "face": "NbSi₂(10-12)", "about": "Part of a network of reactions for the thermal atomic layer deposition of NbSi2 on itself. The slab was cut from the crystal at rev-vdW-DF2's lattice (a = 4.810, c = 6.607 Å), and is 7.6 Å thick, with its lowest 52% of atoms held and Si outermost. In rev-vdW-DF2 it had the lowest surface energy, by only 1 to 3%, of 24 endings of 6 low-index faces that aren't polar, each in its smallest cell, at chemical potentials midway between those of the film's equilibria with its two neighbouring solids. In rev-vdW-DF2's tests of this slab with Cl, CO and an adatom, a finer k-mesh than the energies' moved an energy of adsorption by up to 0.006 eV (0.5%), a wider cell (where the site was the same) by 0.01 eV (1.0%), and more held layers by 0.03 eV (2.5%), where the percentages are of those energies' mean size.", "method": "Plane-wave PAW DFT. rev-vdW-DF2 made the structures and vibrations, from starts that learned potentials proposed, and r²SCAN+rVV10, optB88-vdW and RPBE are single points on those structures. optB88-vdW is close kin to rev-vdW-DF2, so their agreement shows little, and RPBE has no dispersion, so it binds large fragments too weakly. A star marks what is adsorbed. Each fragment is alone in its cell on a clean face, where a film that grows is crowded and rough. Energies are electronic, with no zero-point energy unless they say so. The slab is Nb27Si60, with its lowest 45 atoms held, in a cell of 1.53 nm² by 25 Å, with a dipole correction. Its k-mesh is 2×2 shifted for structures and 3×3 shifted for energies, which are extrapolated from a Gaussian smearing of 0.2 eV. Each energy had a search for lower electronic states. rev-vdW-DF2's also tested for a magnet, and the other methods have spin only where it found one. Free molecules and solids were relaxed in rev-vdW-DF2 too, in cells and meshes of their own, and each method has one cutoff for them and the slab. Atoms count as bonded within 1.22 times the sum of their covalent radii plus 0.1 Å, and hollows of different stacking aren't told apart. Wavenumbers are with the slab held still, so by the reduced mass the stretch of a bond to one of its atoms is too low, by up to about half where that atom is much the lighter.", "search": "The learned potential PET-MAD relaxed 112 starts, which were made by bringing the free molecule down onto the face, so a form that lies behind a barrier isn't among them. It then tried 96 changes to the lowest. Another learned potential relaxed 144 more starts. DFT relaxed 5 of the proposed structures.", "known_errors": ["Against 9 binding energies of H, O and small molecules on Ru, Rh and Ir, derived from measurements, the mean absolute error was 0.33 eV (29% of the mean size) in rev-vdW-DF2, 0.49 (43%) in r²SCAN+rVV10, 0.33 (29%) in optB88-vdW and 0.29 (25%) in RPBE. In rev-vdW-DF2, all of them were too strong. RPBE's error is mostly that of NH₃ and two alkanes, which it binds too weakly or not at all. In rev-vdW-DF2, 7 differences between them of over 0.2 eV (0.61 on average) were 25% off, and 100% had the right sign. So rev-vdW-DF2 missed our pass mark (0.2 eV and 25%, with differences under 50% off and 85% right in sign). Trends between faces are barely tested. No measured case had a halogen, a precursor or a large ligand, or was on Mo or a compound.", "A random 75 early fragments were searched again, about three times as hard and from another seed. In rev-vdW-DF2 that found a state over 0.1 eV lower (3% of a mean formation energy) in 6 of them, by at most 0.8 eV. The larger ones among them had had about 50 to 65 starts on PET-MAD, where later ones have 112."], "adsorption_energy_eV": {"reaction": "SiCl3N(CH3)2(g) → SiCl3N(CH3)2*", "rev-vdW-DF2": -0.72, "r²SCAN+rVV10": -0.72, "optB88-vdW": -0.83, "RPBE": 0.39, "range": "1.22 eV, 183% of their mean size (0.11 eV without RPBE)", "signs": "differ, but only by RPBE's"}, "formation_energy_eV": {"reaction": "2 CH4(g) + NH3(g) + SiH4(g) + 3 HCl(g) → SiCl3N(CH3)2* + 6 H2(g)", "rev-vdW-DF2": -1.81, "r²SCAN+rVV10": -1.73, "optB88-vdW": -2.05, "RPBE": 0.2, "range": "2.25 eV, 155% of their mean size (0.32 eV without RPBE)", "signs": "differ, but only by RPBE's"}, "desorption": {"about": "Whole, by detailed balance with an ideal gas, assuming that every collision sticks with no barrier, on 15 sites a nm². It may react sooner. The adsorbate's atoms vibrate harmonically on a rigid slab, with imaginary modes and those under 50 cm⁻¹ raised to that, which understates the entropy of what is loosely bound.", "°C": [200, 300, 400], "rev-vdW-DF2_zero_point_change_on_adsorbing_eV": 0.02, "free_energy_of_adsorption_at_10_Pa_eV": {"rev-vdW-DF2": [0.66, 0.93, 1.2], "r²SCAN+rVV10": [0.65, 0.92, 1.19], "optB88-vdW": [0.54, 0.81, 1.08]}, "log10_rate_constant_per_s": {"rev-vdW-DF2": [10.8, 11.9, 12.7], "r²SCAN+rVV10": [10.7, 11.9, 12.6], "optB88-vdW": [9.5, 10.9, 11.8], "range": [1.3, 1.0, 0.9]}, "unbound_at_this_structure_or_too_weakly_bound_for_a_rate_in": ["RPBE"]}, "in_rev-vdW-DF2": {"bonded": "no bond to the slab", "bonds_to_the_slab_Å": "none, and the nearest contact is 2.68 Å", "own_bonds_Å": {"C1–N5": 1.48, "N5–C6": 1.48, "N5–Si10": 1.74, "Si10–Cl11": 2.06, "Si10–Cl12": 2.04, "Si10–Cl13": 2.04}, "bader_charge_e": 0.01, "bader_charges_e": {"C1": 0.29, "N5": -1.42, "C6": 0.29, "Si10": 2.91, "Cl11": -0.73, "Cl12": -0.74, "Cl13": -0.74}, "work_function_eV": {"clean": 4.98, "with_it": 4.6}, "largest_move_of_a_slab_atom_Å": 0.1, "wavenumbers_cm-1": "21 21 30 45 48 56 127 147 157 180 186 212 221 231 319 333 375 444 576 598 671 921 1026 1074 1110 1127 1228 1388 1412 1420 1432 1436 1453 2906 2913 2970 2973 3026 3033", "poses_and_their_eV_above_it_on_the_structures_mesh": [["no bond to the slab", 0.0], ["no bond to the slab", 0.03]], "structure_Å": "C1 0.00 0.00 2.62; H2 0.39 0.09 3.64; H3 0.52 0.73 1.98; H4 0.22 -1.00 2.22; N5 -1.45 0.28 2.57; C6 -1.74 1.68 2.95; H7 -1.22 2.35 2.24; H8 -1.38 1.90 3.97; H9 -2.81 1.88 2.88; Si10 -2.45 -0.91 3.36; Cl11 -2.20 -0.82 5.39; Cl12 -4.41 -0.55 2.93; Cl13 -1.93 -2.78 2.73"}, "run_times": ["a search for a fragment's poses with the learned potential PET-MAD (100 atoms): 760 s on 16 vCPUs (AMD EPYC).", "relaxations with a learned potential, and not DFT (100 atoms): 27 s on one shared H100.", "rev-vdW-DF2 relaxation of a slab, 6 runs (87 to 100 atoms): 33 to 627 s each on 16 vCPUs (AMD EPYC, Intel Xeon).", "rev-vdW-DF2 single point on a slab, with a search for lower electronic states, 3 runs (87 to 100 atoms): 16 to 766 s each on 16 vCPUs (AMD EPYC, Intel Xeon).", "r²SCAN+rVV10 single point on a slab, with a search for lower electronic states, 2 runs (87 to 100 atoms): 89 to 446 s each on 16 vCPUs (AMD EPYC, Intel Xeon).", "optB88-vdW single point on a slab, with a search for lower electronic states, 2 runs (87 to 100 atoms): 48 to 179 s each on 16 vCPUs (AMD EPYC, Intel Xeon).", "RPBE single point on a slab, with a search for lower electronic states, 2 runs (87 to 100 atoms): 24 to 125 s each on 16 vCPUs (AMD EPYC, Intel Xeon).", "rev-vdW-DF2 force constants of an adsorbate by finite differences in the DFT code, 3 runs (100 atoms): 1,016 to 1,557 s each on 16 vCPUs (Intel Xeon)."]}